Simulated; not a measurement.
{"formula": "C14H16N4S2Si", "space_group": "P-1", "property": "effective masses", "method": {"name": "r²SCAN+rVV10 without spin–orbit coupling or phonons, as the bare bands' conductivity masses, averaged over each edge's carriers at 300 K", "program": "The DFT code and BoltzTraP2 26.3.1"}, "notes": ["A carrier's mass is the harmonic mean over directions.", "The distance to the next band is the least at one k-point, among the states within 0.1 eV of the edge.", "A density-of-states mass gives the effective density of states at 300 K, and can lie under the conductivity mass where a band isn't parabolic.", "Values are capped at 50 mₑ. A heavier mass is only rough, and the interpolation's noise can make it far too light.", "Coordinates of k are in the reciprocal axes of the conventional cell.", "The remaining notes are on the crystal's structure and ground state.", "In a crystal of molecules, the gap in r²SCAN+rVV10 was typically 35 to 45% narrower than by G₀W₀ in our tests."], "structure": {"cell": {"a": 7.108, "b": 8.414, "c": 13.455, "alpha": 105.52, "beta": 95.19, "gamma": 97.14}, "sites": [["N", "2i", 0.0543, 0.457, 0.2491], ["N", "2i", 0.1389, 0.3789, 0.7904], ["N", "2i", 0.3082, 0.1065, 0.6857], ["N", "2i", 0.3865, 0.8902, 0.5761], ["H", "2i", 0.0037, 0.0562, 0.6323], ["H", "2i", 0.0349, 0.3672, 0.9349], ["H", "2i", 0.1121, 0.2261, 0.2674], ["H", "2i", 0.1038, 0.7817, 0.4962], ["H", "2i", 0.1172, 0.3891, 0.3836], ["H", "2i", 0.117, 0.0573, 0.8768], ["H", "2i", 0.1512, -0.0186, 0.0423], ["H", "2i", 0.205, 0.4246, 0.1157], ["H", "2i", 0.3078, 0.3926, 0.3053], ["H", "2i", 0.3165, 0.6892, 0.8608], ["H", "2i", 0.3476, 0.6118, 0.0256], ["H", "2i", 0.3568, 0.1677, 0.4749], ["H", "2i", 0.4336, 0.7245, 0.4394], ["H", "2i", 0.4296, 0.1098, 0.1737], ["H", "2i", 0.4983, 0.6663, 0.5543], ["H", "2i", 0.5072, 0.4128, 0.7793], ["Si", "2i", 0.3531, 0.2892, 0.7912], ["C", "2i", 0.0252, 0.4187, 0.8699], ["C", "2i", 0.0932, 0.48, 0.1547], ["C", "2i", 0.0907, 0.4596, 0.7172], ["C", "2i", 0.1417, 0.0175, 0.623], ["C", "2i", 0.1541, 0.3598, 0.3045], ["C", "2i", 0.1907, 0.8831, 0.5557], ["C", "2i", 0.2399, 0.1165, 0.935], ["C", "2i", 0.2578, 0.0739, 0.028], ["C", "2i", 0.3799, 0.2324, 0.9148], ["C", "2i", 0.4162, 0.1459, 0.1021], ["C", "2i", 0.4422, 0.7412, 0.9176], ["C", "2i", 0.4592, 0.0263, 0.6564], ["C", "2i", 0.4602, 0.6983, 0.0104], ["C", "2i", 0.4973, 0.7706, 0.5204], ["S", "2i", 0.2014, 0.4609, 0.6126], ["S", "2i", 0.3135, 0.9045, 0.2864]], "relaxed_in": "r²SCAN+rVV10", "starting_structure": "a measured one from the Crystallography Open Database"}, "values": {"electron_mass_mₑ": 5.6, "electron_masses_by_direction_mₑ": {"at 20° from the normal to the ac plane": 3.6, "at 14° from a": 4.3, "normal to the ab plane": 49}, "electron_density_of_states_mass_mₑ": 4.0, "effective_density_of_conduction_states_at_300_K_per_cm3": 2e+20, "conduction_bottom_at": "zone-boundary point k = (0.5, −0.5, 0.5)", "distance_to_the_next_conduction_band_eV": 0.26, "hole_mass_mₑ": 16, "hole_masses_by_direction_mₑ": {"at 2° from a": 6.1, "at 16° from [01−1]": "over 50", "at 15° from [011]": "over 50"}, "hole_density_of_states_mass_mₑ": 8.7, "effective_density_of_valence_states_at_300_K_per_cm3": 6.4e+20, "valence_top_at": "Γ", "distance_to_the_next_valence_band_eV": 0.09}, "ground_state": {"method": "r²SCAN+rVV10", "program": "dft", "energy_above_hull_meV_per_atom": 235, "magnetic_order": "none"}, "notes_on_the_results": {"notes": ["Holes, whose edge lies at Γ: 6.12 mₑ at 2° from a, 71 at 16° from [01−1] and 150 at 15° from [011], with a harmonic mean of 16.3. Their density-of-states mass, with all bands and valleys, is 8.67 mₑ. At the edge's own wavevector, the next band lies 0.24 eV lower. Among the states within 0.1 eV of the edge, that vertical distance falls to about 0.09 eV.", "The remaining notes are on the crystal's structure and ground state.", "Its volume ends 6% smaller than in the measured structure from which it began. The calculation leaves out thermal and zero-point expansion."], "on_the_method": {"known_error": "We have no test on crystals of molecules or on bands as narrow as its electrons' and holes', whose masses depend strongly on the functional, and whose real carriers often hop as small polarons."}}, "run_times": {"this_property": ["r²SCAN+rVV10 single point with band energies, 4 runs (74 atoms, 18 k-points): from 39 s (bands at 43 k-points) to 92 s (bands at 320 k-points) on 16 vCPUs, summing to 4.2 min.", "BoltzTraP2, band interpolation and Boltzmann transport (74 atoms, 6 bands, 215 irreducible k-points): 3 s on 4 vCPUs (AMD EPYC).", "Together these used 68 vCPU-minutes."]}}